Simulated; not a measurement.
{"formula": "NiTiMoO6", "space_group": "P4_2nm", "property": "magnetic ordering temperature, exchange couplings and magnons", "method": {"name": "r²SCAN+U (U = 2.4 eV on Ni, 1.4 eV on Ti and 2.7 eV on Mo) fit to collinear orders' energies, with a classical Monte Carlo", "program": "The DFT code and UppASD 6.0.2", "known_error": "On oxides and fluorides with a U it was mostly too low, and came within a quarter of the measured ordering temperature for 7 of 9 in our first test but only 1 of 11 in a second, where it gave 0.1 to 2 times the measured one, and it was far too high for a ferromagnetic iodide."}, "notes": ["These values belong to the calculated collinear order, which may well not be the real one, and another order would have others.", "The couplings are from the energies of collinear orders, with the relaxed crystal held. 14 runs were made, in cells of up to 36 atoms. The k-meshes have 24 to 75 points.", "The model leaves out anisotropy, which can hold a collinear order against a small gain.", "The Curie–Weiss temperature is much rougher than an ordering temperature, and can have the wrong sign where couplings compete.", "A coupling's neighbours are the number of such pairs that an atom of its first site has, on average.", "With the same couplings, quantum spins S would have mean-field and Curie–Weiss temperatures (S + 1)/S times as large as these classical ones.", "With a U the couplings and magnons may still be too strong. Classical spins order too low, which can hide that in the temperature.", "The remaining notes are on the crystal's structure and ground state.", "In our tests on oxides of divalent Mn or Ni, the gap in r²SCAN with a U was mostly too narrow, by up to 1.8 eV.", "r²SCAN+U can choose the wrong magnetic order, or give one to a crystal that really has none."], "caution": "Some of these results are doubtful; see the notes after them.", "values": {"neel_temperature_K": null, "mean_field_temperature_K": null, "curie_weiss_temperature_K": -13, "model_keeps_the_order": false, "magnon_bandwidth_meV": null, "mean_spins_with_what_they_induce_μB": {"Ni": 2.0}, "chief_couplings": [{"pair": "Ni–Ni", "distance_Å": 4.65, "neighbours": 4, "spins": "half opposed", "J_meV": 0.14}, {"pair": "Ni–Ni", "distance_Å": 5.51, "neighbours": 4, "spins": "half opposed", "J_meV": 0.21}, {"pair": "Ni–Ni", "distance_Å": 5.51, "neighbours": 4, "spins": "half opposed", "J_meV": 0.01}, {"pair": "Ni–Ni", "distance_Å": 6.57, "neighbours": 2, "spins": "opposed", "J_meV": -2.41}, {"pair": "Ni–Ni", "distance_Å": 8.86, "neighbours": 2, "spins": "parallel", "J_meV": -0.02}]}, "structure": {"cell": {"a": 4.645, "c": 8.86}, "sites": [["Ni", "2a", 0, 0, 0], ["Ti", "2a", 0, 0, 0.3286], ["Mo", "2a", 0, 0, 0.6661], ["O", "4c", 0.189, 0.189, 0.5027], ["O", "4c", 0.2018, 0.2018, 0.82], ["O", "4c", 0.2061, 0.2061, 0.1729]], "relaxed_in": "r²SCAN+U (U = 2.4 eV on Ni, 1.4 eV on Ti and 2.7 eV on Mo)", "starting_structure": "a calculated one from the Alexandria database"}, "ground_state": {"method": "r²SCAN+U", "program": "dft", "energy_above_hull_meV_per_atom": 57, "magnetic_order": "antiferromagnetic"}, "notes_on_the_results": {"notes": ["They are fitted to E = −Σ J e·e over pairs of unit vectors, so a positive J favours parallel spins. There are 5 couplings, out to 8.9 Å, which take in those of longer bonds. The fit has no separate term for 3 bonds within that reach, the shortest at 6.57 Å, so their couplings are either missing or taken in by others. The fit misses the energies by 0.01 meV per spin, where those energies span 5.5 meV per spin.", "All of one atom's couplings add up to: Ni +4.78 meV. In such a sum each counts as positive where it favours this order. In the model, parallel spins lie 4.1 meV per spin above this order, with the structure held.", "Cooled in UppASD, the model ends in a spiral or canted state, 0.06 meV per spin below this order. That gain is 2.2% of the cooled state's energy. In that state the Ni–Ni pairs at 5.51 Å that are opposed in this order have a mean cosine of 0.00, and the Ni–Ni pairs at 5.51 Å that are parallel in this order have a mean cosine of 0.00.", "In a classical Monte Carlo (UppASD) the cooled state orders at 2.3 K, against 19 K in mean field. Since that state isn't the collinear order that was calculated, neither of its temperatures is given as a value. In one direction its order has next to no stiffness, since its layers or chains are hardly coupled or since couplings cancel, and a lone layer or chain of such spins never quite orders. So the Monte Carlo's figure is only an estimate: the temperature at which the order spreads across the finite sample that was simulated, or across one of its layers. Whether and where the real crystal orders would depend on its anisotropy and on quantum fluctuations, which are left out."]}, "run_times": {"this_property": ["r²SCAN+U single point, 5 runs (36 atoms, spin-polarised): from 17 s to 22 s (both of those: 24 k-points) on 16 vCPUs (AMD EPYC), summing to 96 s.", "r²SCAN+U single point, 9 runs (spin-polarised): from 23 s (18 atoms, 75 k-points) to 47 s (36 atoms, 32 k-points) on 4 vCPUs (AMD EPYC), summing to 5.0 min.", "UppASD, classical Heisenberg Monte Carlo temperature scan with the model's ground state (4 spins and 32 couplings per cell, supercells of some thousands of spins): 61 s on 16 vCPUs (AMD EPYC).", "Together these used 62 vCPU-minutes."]}}